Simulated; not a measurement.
{"material": "amorphous SiO₂/largely crystalline HfO₂ with an oxide layer of 75% Sc and 25% Ga", "family": "dipole layers between amorphous silica and largely crystalline hafnia", "design": {"dopant": "Ga", "codopant": "Sc", "share": 75}, "added_cations_1e14_per_cm2": {"Ga": 1.81, "Sc": 5.44}, "method": "Learned potentials made this structure. NEP89 quenched the two films, and PET-MAD relaxed them, and then, with every mass set to 25 u, melted the middle of the stack at 5000 K, held it at 3200 K for 4.5 ps, cooled it to 1400 K in 9 ps and then to 100 K, and relaxed it. r²SCAN at 500 eV (PAW, Γ point, dipole correction) then relaxed it for up to 12 steps, towards 0.12 eV/Å. Atoms tagged 0 stayed where the potentials put them, and those tagged 2 moved as one body. The undoped stacks' and crystalline oxides' values were calculated beforehand in the DFT code, with the same PAW files. A threshold shift is the vacuum step of a blank, which is the same stack with a layer of HfO₂, less this stack's.", "check_against_measurements": "This method missed its check: for six elements, differences between mean shifts were 0.32 V off, where 0.25 was allowed and predicting no change gives 0.44. That supports a large change's direction, and not its size. The other quantities are unchecked. No measured shift was compared for Ga. Measured with Sc alone, in other stacks: −0.05 V for a whole film of its oxide, with fixed charge taken out (Adachi et al., ECS Transactions 11(4), 157, 2007).", "limits": "There is no silicon channel, gate metal or fixed charge, and the layer was put at the interface by hand. The potentials have no explicit long-range electrostatics. PET-MAD's energies favour large dipoles more than r²SCAN's do, so it probably exaggerates differences between layers. The slab's free faces can set its gap. The melt's height is fixed by an assumed volume for each oxide, which the added thickness mostly repeats.", "note": "This is one small glass. Its step scatters from glass to glass by 0.6 to 1.2 V, depending on the layer, so only the mean of many is a prediction. A state's shares are as the DFT code divides it among the atoms, and another division would give other shares.", "zero_of_the_shifts": "The blank only adds HfO₂ to HfO₂, which should shift nothing, yet its vacuum step lies 0.26 ± 0.05 V from that of the stack with no layer, for an unknown cause. So the zero of these shifts is unsure by about that much, and those from the blank were mostly more negative than the measured ones. This layer's mean shift is negative from the blank and positive from the stack with no layer, so the calculation doesn't show which way it moves a threshold.", "threshold_shift_of_all_cells_V": {"mean": -0.206, "standard_error": 0.065, "cells": 125, "mean_from_the_stack_with_no_layer": 0.062}, "r2SCAN": {"vacuum_step_hafnia_less_silica_eV": -2.537, "slab_gap_eV": 3.739, "highest_filled_state_shares": {"Si": 0.03, "O": 0.96, "Hf": 0.0, "Sc": 0.01, "Ga": 0.0}, "lowest_empty_state_shares": {"Si": 0.0, "O": 0.34, "Hf": 0.44, "Sc": 0.21, "Ga": 0.0}, "threshold_shift_V": 1.296, "largest_force_left_eV_per_angstrom": 0.103, "dopants": {"Ga": {"effective_coordination_number": 4.01, "oxygen_bond_angstrom": 1.86, "share_of_its_oxygens_on_Si": 0.62, "share_of_its_oxygens_on_Hf": 0.25}, "Sc": {"effective_coordination_number": 4.89, "oxygen_bond_angstrom": 2.081, "share_of_its_oxygens_on_Si": 0.44, "share_of_its_oxygens_on_Hf": 0.56}}, "Si_O_Si_bridges": 40, "oxygens_on_one_Si": 16, "O_O_bonds": 0}, "structure_from_the_learned_potentials": {"cell_angstrom": [10.5, 10.5, 28.0], "elements": "Si Si O O O O Si Si O Si Si Si O O Si O O O O O Si Si Si O Si Si O O Si Si O Si O O O O O Si Si O O O O O O O O O O O Si O Si O O O Si O O O Si O O O O O O O O Si Si O O O O O Hf Hf Hf O O O Hf O O O O O Hf O Hf O Hf O O O O Hf O O Hf O Hf Hf Hf O O Hf Hf O Hf O O O O O Hf O O O O O Hf Hf Hf O Hf O Hf O O O O O O Hf O O O O O Hf O Hf O O O Sc Sc Sc Sc O O O Sc O O Sc O Ga O O O Ga", "tags": "11101110100010000010101010011111000100001110011001001010010111100110010111211111121212222121212112221222111211222212111221212112221111222222112111111111111111111111", "positions_angstrom": [[2.95, 0.88, 11.698], [8.147, 1.058, 9.076], [1.968, 5.772, 9.375], [2.651, 1.291, 7.024], [3.523, 10.132, 12.597], [9.719, 0.518, 13.239], [3.96, 8.66, 12.097], [8.625, 1.405, 5.914], [7.33, 6.92, 12.712], [2.862, 2.906, 6.954], [1.826, 6.92, 8.307], [10.411, 3.842, 5.864], [3.355, 7.637, 13.248], [6.499, 3.457, 7.187], [7.624, 4.631, 7.232], [4.256, 3.054, 6.033], [7.015, 5.874, 6.408], [8.949, 10.359, 5.492], [5.549, 8.563, 11.943], [7.37, 8.236, 5.366], [8.62, 0.393, 12.008], [3.783, 0.12, 7.061], [2.632, 4.346, 9.788], [3.461, 9.398, 6.03], [7.092, 8.19, 11.668], [7.291, 8.768, 8.572], [8.755, 1.414, 7.557], [5.285, 2.974, 13.669], [0.27, 4.39, 11.462], [7.864, 4.011, 10.124], [8.075, 9.364, 12.161], [6.621, 6.56, 14.164], [2.096, 7.242, 5.161], [6.136, 8.044, 7.682], [7.091, 1.838, 5.428], [7.84, 5.935, 15.161], [9.135, 4.276, 6.777], [0.604, 6.722, 5.648], [6.324, 7.329, 6.218], [3.176, 3.6, 8.412], [4.125, 1.771, 11.128], [7.49, 1.506, 12.34], [7.604, 2.48, 9.593], [7.843, 4.937, 8.795], [9.776, 2.42, 5.282], [7.358, 8.016, 10.048], [1.538, 8.437, 8.893], [1.421, 3.504, 6.447], [3.222, 7.095, 7.484], [9.327, 4.31, 10.789], [3.409, 7.758, 6.006], [8.639, 8.682, 7.613], [4.78, 0.424, 15.747], [4.869, 7.239, 5.497], [3.357, 8.356, 10.641], [10.0, 7.893, 5.383], [8.78, 8.806, 5.964], [2.102, 0.147, 10.48], [7.026, 10.352, 8.82], [5.395, 5.507, 14.205], [1.352, 2.832, 13.678], [6.734, 4.311, 11.185], [1.347, 3.599, 10.522], [5.224, 0.85, 6.837], [3.758, 9.966, 8.522], [0.067, 3.586, 12.946], [3.771, 4.603, 10.867], [0.204, 5.249, 5.028], [0.657, 6.54, 7.265], [2.66, 9.393, 9.595], [5.748, 2.313, 6.315], [9.044, 0.565, 10.399], [2.465, 4.028, 14.022], [6.372, 2.37, 19.045], [7.985, 2.444, 22.967], [0.917, 7.531, 17.202], [7.62, 5.954, 17.518], [5.004, 4.182, 18.739], [5.039, 7.603, 18.881], [0.828, 9.426, 15.376], [5.838, 0.431, 14.564], [2.735, 5.949, 22.961], [10.193, 7.697, 18.841], [10.426, 2.447, 22.91], [0.88, 0.836, 17.177], [7.987, 5.943, 22.962], [2.728, 9.448, 22.964], [10.38, 7.7, 20.953], [9.131, 7.696, 22.54], [0.164, 6.001, 14.744], [6.544, 9.444, 21.44], [1.074, 2.39, 19.281], [9.132, 0.693, 22.542], [5.914, 0.333, 17.061], [7.658, 4.191, 21.15], [6.417, 7.674, 17.408], [8.896, 7.561, 17.15], [3.878, 0.695, 22.54], [5.13, 0.694, 20.955], [7.66, 0.692, 21.154], [2.444, 2.365, 17.567], [5.131, 7.693, 20.953], [3.878, 7.697, 22.537], [3.881, 4.196, 22.542], [10.156, 0.708, 18.78], [5.934, 9.462, 19.323], [1.067, 6.011, 19.289], [1.295, 5.949, 21.434], [7.673, 9.37, 17.102], [3.849, 5.831, 19.0], [6.545, 5.943, 21.439], [7.659, 7.695, 21.152], [5.13, 4.194, 20.957], [10.382, 0.695, 20.954], [0.93, 9.437, 19.201], [10.427, 5.948, 22.907], [2.447, 5.998, 17.531], [3.802, 9.587, 15.731], [3.226, 0.351, 18.136], [2.408, 7.699, 21.146], [2.41, 0.698, 21.148], [3.381, 7.988, 17.899], [6.544, 2.441, 21.44], [7.758, 2.635, 17.296], [1.292, 9.449, 21.435], [8.894, 9.476, 18.752], [4.983, 0.768, 18.895], [10.423, 9.449, 22.909], [1.295, 2.447, 21.437], [2.733, 2.448, 22.966], [9.073, 2.548, 18.851], [9.03, 5.883, 18.993], [9.033, 4.294, 16.973], [6.353, 5.893, 19.252], [5.169, 9.444, 22.907], [9.132, 4.192, 22.537], [5.175, 2.444, 22.914], [5.177, 5.948, 22.913], [7.98, 9.444, 22.972], [2.409, 4.197, 21.15], [3.042, 6.479, 15.592], [10.322, 4.225, 18.809], [10.381, 4.193, 20.952], [10.086, 0.467, 15.196], [5.961, 7.901, 14.824], [8.701, 9.363, 15.407], [7.952, 2.695, 15.172], [5.09, 3.406, 11.658], [1.91, 6.024, 13.627], [4.335, 4.048, 15.006], [10.13, 7.791, 15.54], [0.623, 2.319, 15.034], [1.991, 1.69, 12.761], [0.883, 5.786, 11.997], [9.302, 4.442, 14.906], [3.814, 2.568, 19.044], [3.707, 4.195, 17.052], [2.096, 9.448, 17.194], [1.269, 4.196, 17.42], [4.145, 7.869, 14.975], [3.889, 1.794, 16.008], [6.411, 4.252, 17.211], [8.737, 0.818, 17.008], [6.736, 1.885, 13.926]]}, "structure_after_r2SCAN": {"cell_angstrom": [10.5, 10.5, 28.0], "elements": "Si Si O O O O Si Si O Si Si Si O O Si O O O O O Si Si Si O Si Si O O Si Si O Si O O O O O Si Si O O O O O O O O O O O Si O Si O O O Si O O O Si O O O O O O O O Si Si O O O O O Hf Hf Hf O O O Hf O O O O O Hf O Hf O Hf O O O O Hf O O Hf O Hf Hf Hf O O Hf Hf O Hf O O O O O Hf O O O O O Hf Hf Hf O Hf O Hf O O O O O O Hf O O O O O Hf O Hf O O O Sc Sc Sc Sc O O O Sc O O Sc O Ga O O O Ga", "tags": "11101110100010000010101010011111000100001110011001001010010111100110010111211111121212222121212112221222111211222212111221212112221111222222112111111111111111111111", "positions_angstrom": [[3.074, 0.651, 11.624], [8.158, 1.038, 9.03], [2.005, 5.777, 9.372], [2.651, 1.291, 7.024], [3.707, 9.897, 12.46], [9.966, 0.332, 12.949], [4.121, 8.439, 11.91], [8.625, 1.405, 5.914], [7.668, 6.765, 12.468], [2.862, 2.906, 6.954], [1.826, 6.92, 8.307], [10.411, 3.842, 5.864], [3.532, 7.335, 12.985], [6.499, 3.457, 7.187], [7.624, 4.631, 7.232], [4.256, 3.054, 6.033], [7.015, 5.874, 6.408], [8.949, 10.359, 5.492], [5.707, 8.309, 11.852], [7.37, 8.236, 5.366], [8.796, 0.287, 11.803], [3.783, 0.12, 7.061], [2.514, 4.296, 9.742], [3.461, 9.398, 6.03], [7.268, 8.068, 11.544], [7.291, 8.768, 8.572], [8.755, 1.414, 7.557], [5.409, 2.806, 13.487], [0.18, 4.225, 11.299], [7.761, 3.957, 10.074], [8.174, 9.301, 12.006], [6.951, 6.31, 13.868], [2.096, 7.242, 5.161], [6.136, 8.044, 7.682], [7.091, 1.838, 5.428], [8.086, 5.536, 14.814], [9.135, 4.276, 6.777], [0.604, 6.722, 5.648], [6.324, 7.329, 6.218], [3.176, 3.6, 8.412], [4.188, 1.592, 11.006], [7.713, 1.434, 12.127], [7.548, 2.424, 9.566], [7.843, 4.937, 8.795], [9.776, 2.42, 5.282], [7.473, 7.921, 9.944], [1.504, 8.412, 8.893], [1.421, 3.504, 6.447], [3.222, 7.095, 7.484], [9.154, 4.172, 10.889], [3.409, 7.758, 6.006], [8.639, 8.682, 7.613], [4.96, -0.019, 15.342], [4.869, 7.239, 5.497], [3.503, 8.217, 10.452], [10.0, 7.893, 5.383], [8.78, 8.806, 5.964], [2.114, -0.027, 10.491], [7.026, 10.352, 8.82], [5.602, 5.415, 13.814], [1.485, 2.601, 13.506], [6.541, 4.302, 11.018], [1.153, 3.501, 10.221], [5.224, 0.85, 6.837], [3.758, 9.966, 8.522], [0.205, 3.332, 12.734], [3.457, 4.446, 11.041], [0.204, 5.249, 5.028], [0.657, 6.54, 7.265], [2.692, 9.3, 9.539], [5.748, 2.313, 6.315], [9.184, 0.506, 10.211], [2.629, 3.754, 13.782], [6.586, 1.933, 18.628], [8.196, 1.993, 22.538], [1.161, 7.117, 16.787], [7.858, 5.523, 17.131], [5.22, 3.739, 18.333], [5.259, 7.159, 18.472], [1.075, 9.018, 14.953], [5.98, 0.142, 14.14], [2.947, 5.498, 22.531], [10.41, 7.281, 18.406], [10.638, 1.996, 22.48], [1.093, 0.389, 16.754], [8.198, 5.492, 22.532], [2.94, 8.997, 22.535], [10.592, 7.249, 20.524], [9.343, 7.245, 22.11], [0.445, 5.575, 14.466], [6.756, 8.993, 21.01], [1.288, 1.928, 18.87], [9.344, 0.242, 22.112], [6.113, -0.136, 16.632], [7.869, 3.74, 20.721], [6.656, 7.217, 17.05], [9.123, 7.132, 16.717], [4.09, 0.244, 22.11], [5.342, 0.243, 20.526], [7.871, 0.241, 20.724], [2.643, 1.915, 17.175], [5.343, 7.242, 20.523], [4.09, 7.246, 22.107], [4.093, 3.745, 22.112], [10.358, 0.259, 18.364], [6.151, 9.017, 18.91], [1.292, 5.584, 18.87], [1.507, 5.498, 21.004], [7.872, 8.919, 16.626], [4.065, 5.388, 18.613], [6.756, 5.492, 21.009], [7.87, 7.244, 20.722], [5.342, 3.744, 20.527], [10.594, 0.244, 20.524], [1.136, 8.996, 18.792], [10.639, 5.497, 22.477], [2.661, 5.565, 17.164], [4.052, 9.106, 15.345], [3.414, -0.142, 17.821], [2.62, 7.249, 20.716], [2.622, 0.248, 20.719], [3.606, 7.534, 17.494], [6.756, 1.99, 21.01], [7.964, 2.21, 16.929], [1.504, 8.998, 21.005], [9.103, 9.035, 18.301], [5.186, 0.311, 18.464], [10.634, 8.998, 22.48], [1.507, 1.997, 21.007], [2.945, 1.997, 22.536], [9.298, 2.098, 18.469], [9.259, 5.474, 18.607], [9.247, 3.868, 16.646], [6.57, 5.436, 18.853], [5.381, 8.993, 22.478], [9.344, 3.742, 22.108], [5.387, 1.993, 22.484], [5.389, 5.497, 22.483], [8.192, 8.994, 22.543], [2.621, 3.746, 20.721], [3.406, 5.986, 15.235], [10.53, 3.787, 18.396], [10.593, 3.743, 20.522], [10.33, 0.076, 14.868], [6.35, 7.656, 14.606], [8.974, 8.978, 14.987], [8.118, 2.356, 14.866], [4.991, 3.292, 11.54], [2.133, 5.687, 13.185], [4.519, 4.008, 14.745], [10.38, 7.373, 15.123], [0.67, 2.142, 14.836], [2.122, 1.392, 12.714], [0.806, 5.623, 11.783], [9.583, 3.991, 14.586], [4.04, 2.114, 18.628], [3.911, 3.766, 16.686], [2.344, 9.002, 16.758], [1.495, 3.763, 17.045], [4.509, 7.396, 14.628], [3.989, 1.252, 15.694], [6.603, 3.845, 16.789], [8.941, 0.397, 16.609], [6.833, 1.668, 13.655]]}, "run_times": ["melt and quench of 2 cells with the learned potential PET-MAD, 64 runs (164 atoms): 4,152 to 5,146 s each on 4 vCPUs (AMD EPYC).", "r²SCAN relaxation, 127 runs (164 atoms): 97 to 1,127 s each on 16 vCPUs (AMD EPYC, Intel Xeon).", "HSE06 single point, 4 runs (164 atoms): 407 to 981 s each on 16 vCPUs (AMD EPYC, Intel Xeon)."]}